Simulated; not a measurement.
{"series": "MoSSe (S–Mo–Se from the bottom) on MoSSe (Se–Mo–S from the bottom), parallel", "what_changes": "the biaxial strain", "about": "These values are gathered from the members' own records, and the series may have further members that aren't given here. A pair of members is compared in the methods that have both. The methods disagree on it if two put it in opposite orders, each by more than any stated margin, and it's otherwise too close to tell if one is within that margin. Signs are counted likewise. A percentage is null where the mean size is within the margin. Agreement between methods doesn't show that they're right.", "quantities": [{"quantity": "the size of the change in the potential's step between the two hollow stackings, in mV", "methods_and_checks": ["Plane-wave PAW DFT in VASP, for free-standing layers with static nuclei, each in its method's own structure. Any values in HSE06 or the RPA are instead single points on the r²SCAN+rVV10 structures. Each layer's type of structure is assumed, and it may never have been made in that form. r²SCAN+rVV10's steps are 10% off measured ones in bilayers and 20% in thicker stacks, for BN and dichalcogenides. It puts MoS₂'s above those of WS₂, MoSe₂ and WSe₂, where the one study of all four puts it lowest. Barriers, binding energies and gaps weren't checked against measurements, and the one wall's width that was is 51% too large. "], "members": [{"member": "−4% strain", "r²SCAN+rVV10": 108.9, "LDA": 168.6, "HSE06-D3(BJ)": 99.4}, {"member": "−2% strain", "r²SCAN+rVV10": 120.7, "LDA": 186.4, "HSE06-D3(BJ)": 110.5}, {"member": "0% strain", "r²SCAN+rVV10": 132.2, "LDA": 202.1, "HSE06-D3(BJ)": 121.3}, {"member": "+2% strain", "r²SCAN+rVV10": 140.0, "LDA": 215.7, "HSE06-D3(BJ)": 128.8}, {"member": "+4% strain", "note": "In LDA a gap is under 0.15 eV, or closed. So small a gap is rough, since the k-mesh and the smearing can move it by a few hundredths of an eV or more. Its own record lists a doubt.", "r²SCAN+rVV10": 150.8, "LDA": 226.2, "HSE06-D3(BJ)": 139.5}], "agreement": {"margin": 1.0, "all methods": {"on_each_member's_sign": {"agree": 5, "disagree": 0}, "on_each_pair's_order": {"agree": 10, "disagree": 0}}, "LDA against r²SCAN+rVV10": {"on_each_member's_sign": {"agree": 5, "disagree": 0}, "on_each_pair's_order": {"agree": 10, "disagree": 0}, "mean_difference": 69.3, "mean_absolute_difference_as_percent_of_the_mean_size": 53.1, "mean_absolute_difference_in_changes_between_members_as_percent_of_their_mean_size": 40.4}, "HSE06-D3(BJ) against r²SCAN+rVV10": {"on_each_member's_sign": {"agree": 5, "disagree": 0}, "on_each_pair's_order": {"agree": 10, "disagree": 0}, "mean_difference": -10.6, "mean_absolute_difference_as_percent_of_the_mean_size": 8.1, "mean_absolute_difference_in_changes_between_members_as_percent_of_their_mean_size": 4.5}}}, {"quantity": "the barrier to sliding out of the lower hollow, in meV per cell"}, {"quantity": "the binding energy, in meV/Å²"}, {"quantity": "the spacing in the lower hollow, in Å", "methods_and_checks": ["Plane-wave PAW DFT in VASP, for free-standing layers with static nuclei, each in its method's own structure. Any values in HSE06 or the RPA are instead single points on the r²SCAN+rVV10 structures. Each layer's type of structure is assumed, and it may never have been made in that form. r²SCAN+rVV10's steps are 10% off measured ones in bilayers and 20% in thicker stacks, for BN and dichalcogenides. It puts MoS₂'s above those of WS₂, MoSe₂ and WSe₂, where the one study of all four puts it lowest. Barriers, binding energies and gaps weren't checked against measurements, and the one wall's width that was is 51% too large. "], "members": [{"member": "−4% strain", "r²SCAN+rVV10": 3.128, "LDA": 2.919}, {"member": "−2% strain", "r²SCAN+rVV10": 3.096, "LDA": 2.88}, {"member": "0% strain", "r²SCAN+rVV10": 3.063, "LDA": 2.843}, {"member": "+2% strain", "r²SCAN+rVV10": 3.04, "LDA": 2.81}, {"member": "+4% strain", "note": "In LDA a gap is under 0.15 eV, or closed. So small a gap is rough, since the k-mesh and the smearing can move it by a few hundredths of an eV or more. Its own record lists a doubt.", "r²SCAN+rVV10": 3.003, "LDA": 2.78}], "agreement": {"margin": 0.005, "all methods": {"on_each_member's_sign": {"agree": 5, "disagree": 0}, "on_each_pair's_order": {"agree": 10, "disagree": 0}}, "LDA against r²SCAN+rVV10": {"on_each_member's_sign": {"agree": 5, "disagree": 0}, "on_each_pair's_order": {"agree": 10, "disagree": 0}, "mean_difference": -0.22, "mean_absolute_difference_as_percent_of_the_mean_size": 7.2, "mean_absolute_difference_in_changes_between_members_as_percent_of_their_mean_size": 16.0}}}, {"quantity": "the gap in the hollow that is lower in r²SCAN+rVV10, in eV", "methods_and_checks": ["Plane-wave PAW DFT in VASP, for free-standing layers with static nuclei, each in its method's own structure. Any values in HSE06 or the RPA are instead single points on the r²SCAN+rVV10 structures. Each layer's type of structure is assumed, and it may never have been made in that form. r²SCAN+rVV10's steps are 10% off measured ones in bilayers and 20% in thicker stacks, for BN and dichalcogenides. It puts MoS₂'s above those of WS₂, MoSe₂ and WSe₂, where the one study of all four puts it lowest. Barriers, binding energies and gaps weren't checked against measurements, and the one wall's width that was is 51% too large. "], "members": [{"member": "−4% strain", "r²SCAN+rVV10": 1.345, "LDA": 0.986, "HSE06": 1.808}, {"member": "−2% strain", "r²SCAN+rVV10": 1.224, "LDA": 0.869, "HSE06": 1.685}, {"member": "0% strain", "r²SCAN+rVV10": 1.01, "LDA": 0.772, "HSE06": 1.417}, {"member": "+2% strain", "r²SCAN+rVV10": 0.607, "LDA": 0.492, "HSE06": 0.978}, {"member": "+4% strain", "note": "In LDA a gap is under 0.15 eV, or closed. So small a gap is rough, since the k-mesh and the smearing can move it by a few hundredths of an eV or more. Its own record lists a doubt.", "r²SCAN+rVV10": 0.252, "LDA": 0.128, "HSE06": 0.59}]}, {"quantity": "a lone shear wall's width in the continuum model, in nm", "methods_and_checks": ["Plane-wave PAW DFT in VASP, for free-standing layers with static nuclei, each in its method's own structure. Any values in HSE06 or the RPA are instead single points on the r²SCAN+rVV10 structures. Each layer's type of structure is assumed, and it may never have been made in that form. r²SCAN+rVV10's steps are 10% off measured ones in bilayers and 20% in thicker stacks, for BN and dichalcogenides. It puts MoS₂'s above those of WS₂, MoSe₂ and WSe₂, where the one study of all four puts it lowest. Barriers, binding energies and gaps weren't checked against measurements, and the one wall's width that was is 51% too large. "], "members": [{"member": "−4% strain", "r²SCAN+rVV10": 4.63, "LDA": 4.01}, {"member": "−2% strain", "r²SCAN+rVV10": 4.27, "LDA": 3.67}, {"member": "0% strain", "r²SCAN+rVV10": 3.96, "LDA": 3.39}, {"member": "+2% strain", "r²SCAN+rVV10": 3.68, "LDA": 3.16}, {"member": "+4% strain", "note": "In LDA a gap is under 0.15 eV, or closed. So small a gap is rough, since the k-mesh and the smearing can move it by a few hundredths of an eV or more. Its own record lists a doubt.", "r²SCAN+rVV10": 3.44, "LDA": 2.97}], "agreement": {"margin": 0.05, "all methods": {"on_each_member's_sign": {"agree": 5, "disagree": 0}, "on_each_pair's_order": {"agree": 10, "disagree": 0}}, "LDA against r²SCAN+rVV10": {"on_each_member's_sign": {"agree": 5, "disagree": 0}, "on_each_pair's_order": {"agree": 10, "disagree": 0}, "mean_difference": -0.556, "mean_absolute_difference_as_percent_of_the_mean_size": 13.9, "mean_absolute_difference_in_changes_between_members_as_percent_of_their_mean_size": 12.8}}}]}